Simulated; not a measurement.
{"formula": "Ca2Ir2Zn3Ga", "space_group": "Cm", "property": "Bader charges", "method": {"name": "r²SCAN, with Bader's analysis of the density", "program": "our DFT code", "known_error": "In our tests on over 100 crystals, our DFT code's and VASP's mean charges of an element differed by 0.01 e in the median, and by about 0.3 e at most, in perchlorates, where our DFT code's match a calculation with all the electrons."}, "notes": ["A Bader charge is not an oxidation state: in a salt it's usually smaller, and in an alloy it also counts how the atoms share the space.", "Our own script averages the atoms' charges, and gives any maximum of the density on a bond between two like atoms of a non-metal or metalloid to those atoms.", "Electrons between the atoms, as in an electride, count as an atom's unless the density has a maximum there.", "The values leave out spin–orbit coupling."], "values": {"mean_charges_e": {"Ca": 1.39, "Ir": -1.49, "Zn": 0.03, "Ga": 0.1}, "mean_basin_volumes_Å3": {"Ca": 13.9, "Ir": 26.3, "Zn": 17.8, "Ga": 18.1}}, "structure": {"cell": {"a": 10.435, "b": 4.155, "c": 7.012, "beta": 91.19}, "sites": [["Ca", "2a", 0, 0, 0], ["Ca", "2a", 0.1293, 0, 0.5036], ["Ir", "2a", 0.2798, 0, 0.9858], ["Ir", "2a", 0.8458, 0, 0.5168], ["Zn", "2a", 0.3964, 0, 0.3122], ["Zn", "2a", 0.4258, 0, 0.6913], ["Zn", "2a", 0.7309, 0, 0.1954], ["Ga", "2a", 0.7102, 0, 0.8105]], "relaxed_in": "r²SCAN", "starting_structure": "a calculated one from the Open Quantum Materials Database"}, "ground_state": {"method": "r²SCAN", "program": "our DFT code", "energy_above_hull_meV_per_atom": 52, "magnetic_order": "none"}, "run_times": {"this_property": ["Our DFT code, r²SCAN single point with Bader charges (8 atoms, 576 k-points): 32 s on 16 vCPUs (Intel Xeon)."]}}